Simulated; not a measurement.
{"formula": "Ca6Cr2N6H", "space_group": "R-3", "property": "orbital make-up of the electronic states", "method": {"name": "r²SCAN, with Löwdin's projections of the states", "program": "our DFT code", "known_error": "In our tests on 61 crystals, our DFT code and VASP agreed within 0.05 eV on a centre and 1 point on a share nine times in ten, but another choice of orbitals often changes a share by 10 to 60% of itself, and typically moves a centre by 0.1 eV, or by 0.3 for an early metal's d and 0.7 for a metal's p."}, "notes": ["Our DFT code projects the states on free atoms' orbitals, made orthogonal by Löwdin's method, and our own script averages over energy, so counts and shares are approximate.", "A shell's centre is the mean energy of the middle 80% of its filled states, over all its element's atoms, and its marks are the means around their 10% and 90% points. Its count includes its share of the bonds, so a formally empty shell has one too.", "What a shell has below the lowest energy that is counted, as in the 2s bands of N, O and F, is left out, so its count can be short.", "Energies are from the valence-band top, and states are counted down to −12 eV. A shell may have gaps between its marks, so its centre is a mean and needn't be a level. Weight in a distant band can pull a mark far out, and the centre too.", "The shares of the highest filled and the lowest empty state are means over any states that are degenerate with them. Those within 0.3 eV can differ, since a flatter band nearby can outweigh that state.", "The rest of the states lies in shells that aren't named, such as most elements' outer s, or in no orbital, as between the atoms. Most metals' empty p shells aren't projected on, so their neighbours' counts and shares take in part of that weight.", "The empty d shell of Ca is projected on for the shares, and not for the counts.", "The d shell of Ca is wide enough to take in part of the neighbours' states, so its weight in the filled states can be too high.", "The remaining notes are on the crystal's structure and ground state.", "r²SCAN can choose the wrong magnetic order, or give one to a crystal that really has none."], "caution": "The crystal's structure or ground state is in some doubt; see the notes after the results.", "structure": {"cell": {"a": 8.964, "c": 9.18}, "sites": [["Ca", "18f", 0.0541, 0.2688, 0.1586], ["Cr", "6c", 0, 0, 0.3762], ["N", "18f", 0.0444, 0.2104, 0.6813], ["H", "3a", 0, 0, 0]], "relaxed_in": "r²SCAN", "starting_structure": "a calculated one from the Materials Project"}, "values": {"filled_shells": {"Cr 3d": {"electrons_per_atom": 4.5, "centre_eV": -3.31, "lower_mark_eV": -4.9, "upper_mark_eV": -0.5}, "N 2p": {"electrons_per_atom": 4.5, "centre_eV": -3.41, "lower_mark_eV": -4.7, "upper_mark_eV": -2.0}, "H 1s": {"electrons_per_atom": 1.6, "centre_eV": -4.09, "lower_mark_eV": -5.2, "upper_mark_eV": -2.9}}, "shares_within_0.3_eV_of_the_valence_band_top_percent": {"Cr 3d": 48, "N 2p": 29, "Ca 3d": 19, "the rest": 4}, "shares_within_0.3_eV_of_the_conduction_band_bottom_percent": {"Cr 3d": 50, "Ca 3d": 22, "N 2p": 22, "the rest": 5}, "shares_of_the_highest_filled_state_percent": {"Cr 3d": 49, "N 2p": 35, "Ca 3d": 13, "the rest": 3}, "shares_of_the_lowest_empty_state_percent": {"Cr 3d": 49, "Ca 3d": 27, "N 2p": 19, "the rest": 6}}, "ground_state": {"method": "r²SCAN", "program": "our DFT code", "energy_above_hull_meV_per_atom": 0, "magnetic_order": "antiferromagnetic", "kind_of_order_is_decided_in_this_method": false}, "notes_on_the_results": {"notes": ["The remaining notes are on the crystal's structure and ground state.", "The magnetic order is undecided, since the states that were compared may fill their orbitals differently.", "In its magnetic order, a distortion shifts atoms by up to 0.04 Å, which is averaged out in the structure that is given.", "Calculated moments can open a gap as narrow as this crystal's in one that is really a metal, as r²SCAN's do in TaSe₂, though a real gap may also be wider."]}, "run_times": {"this_property": ["Our DFT code, r²SCAN single point with density of states, 2 runs (60 atoms, 48 k-points, 294-point k-mesh for the density of states, spin-polarised): 11 min each on 16 vCPUs (AMD EPYC).", "Of these, the runs added for the analysis of the shells (methods run: r²SCAN) used 2.9 vCPU-hours.", "Of these, the runs added for the analysis of the band edges (methods run: r²SCAN) used 3.0 vCPU-hours.", "A calculation may also rest on runs that weren't added for it."]}}